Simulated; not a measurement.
{"formula": "AgRh5S8", "space_group": "F-43m", "property": "plasma frequency and Fermi velocity", "method": {"name": "r²SCAN", "program": "The DFT code and BoltzTraP2 26.3.1", "known_error": "In our tests on 28 metals, its plasma frequencies missed the measured ones by 13% in the median and were mostly too high, most of all in the magnets Fe and FeSn, at 1.7 and 2.6 times the measured."}, "notes": ["BoltzTraP2 interpolated the bands from 84 irreducible k-points. The sums over the Fermi surface are at 300 K, without spin–orbit coupling. The plasma frequency is Drude's, unscreened. All electrons are taken to have one mean free path λ, which isn't calculated. Correlations that make electrons heavier are left out.", "These are the figures of the magnetic order that is given, and can change much with that order.", "The remaining notes are on the crystal's structure and ground state.", "r²SCAN can give a metal moments that are too large, or that the real one lacks, and can choose the wrong order."], "caution": "The crystal's structure or ground state is in some doubt; see the notes after the results.", "values": {"plasma_frequency_eV": 1.41, "rms_fermi_velocity_1e5_m_per_s": 1.79, "resistivity_times_mean_free_path_1e-16_ohm_m2": 47.0, "spin_polarisation_of_current_percent": 100}, "structure": {"cell": {"a": 9.978}, "sites": [["Ag", "4a", 0, 0, 0], ["Rh", "4c", 0.25, 0.25, 0.25], ["Rh", "16e", 0.626, 0.626, 0.626], ["S", "16e", 0.385, 0.385, 0.385], ["S", "16e", 0.8595, 0.8595, 0.8595]], "relaxed_in": "r²SCAN", "starting_structure": "a calculated one from the Alexandria database"}, "ground_state": {"method": "r²SCAN", "program": "dft", "energy_above_hull_meV_per_atom": 67, "magnetic_order": "ferromagnetic"}, "notes_on_the_results": {"notes": ["The mean plasma frequency is 1.41 eV for the majority spin and 0.03 eV for the minority spin, which add in squares. In these sums the two spins have 0.42 and 0.00 states per eV and atom. With one relaxation time, the current's spin polarisation is 100%, in favour of the majority spin.", "The remaining notes are on the crystal's structure and ground state.", "The Rh ions lie on a symmetry axis and, by a rough count from the net moment, may have their d level partly filled. Uniform strains that split it led to no clearly lower state, but no run started from a Jahn–Teller distortion that alternates from ion to ion. So r²SCAN could have missed a gap that needs such a distortion, or an order of the orbitals or charges.", "The ground state leaves out spin–orbit coupling, which is strong on Rh, and can change or remove the moments, and with them the order and any gap."]}, "run_times": {"this_property": ["r²SCAN single point with band energies, 5 runs (14 atoms, 432 k-points, spin-polarised): from 12 s (bands at 20 k-points) to 79 s (bands at 320 k-points) on 16 vCPUs (AMD EPYC), summing to 3.2 min.", "BoltzTraP2, band interpolation and Boltzmann transport, 3 runs (14 atoms): from 4 s (12 bands, 45 irreducible k-points) to 6 s (12 bands, 84 irreducible k-points) on 4 vCPUs (AMD EPYC), summing to 15 s.", "Together these used 52 vCPU-minutes."]}}